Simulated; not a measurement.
{"formula": "Fe2CoAl", "space_group": "Pmmm", "property": "optical response and colour of a metal", "method": {"name": "r²SCAN", "program": "dft", "known_error": "In our tests on 21 metals, its reflectance near 633 nm missed the measured one by 4 percentage points in the median, but by 19 to 28 in copper, TiN and AuAl₂, and in an earlier test by 38 in VN."}, "notes": ["The spectrum is that of independent particles, without local fields or spin–orbit coupling. The free electrons' damping isn't calculated, but taken as 0.1 eV. The transitions between bands are smeared by 0.1 eV, and their lifetimes, which would smooth peaks and dips, are left out.", "A reflectance is a flat surface's at normal incidence, and the colour is that of its mirror reflection in daylight. They and ε are means over polarisations. The film is free-standing and has that mean ε, and the sunlight is AM1.5G. The sphere is far smaller than the wavelength, and a value for a range is a mean over photon energy.", "These are the figures of the magnetic order that is given, and can change much with that order. The plasma energy and colour can be far off if the moments are false.", "The lowest plasmon is taken as the first energy at which ε₁ rises through zero with an ε₂ under 2, or under 5 if that zero is sharp. The strongest peak of energy loss can lie far higher. Over 8 eV ε₁ often grazes zero, so the plasmon can be many eV wide, and another zero could have counted. Its energy hasn't been tested against measurement.", "The remaining notes are on the crystal's structure and ground state.", "r²SCAN puts the magnetic metals Cr, Fe and Co too low in energy beside many of their compounds, so one that has been made can seem unstable, most of all where that element is among its competing phases.", "r²SCAN can give a metal moments that are too large, or that the real one lacks, and can choose the wrong order."], "caution": "The crystal's structure or ground state is in some doubt; see the notes after the results.", "values": {"unscreened_plasma_energy_of_free_electrons_eV": 5.34, "least_unscreened_plasma_energy_over_polarisations_eV": 5.23, "polarisation_of_plasmon_and_onset": "none, as they are those of the mean ε", "lowest_plasmon_eV": 17.3, "interband_onset_eV": null, "reflectance_percent": {"450 nm": 51, "550 nm": 50, "633 nm": 55, "650 nm": 56}, "permittivity_at_633_nm": {"ε1": -3.1, "ε2": 17}, "interband_ε2": {"0.5 eV": 43, "0.75 eV": 39, "1 eV": 29, "1.25 eV": 25, "1.5 eV": 23, "2 eV": 16, "3 eV": 15, "5 eV": 6.3}, "plasmonic_quality_−ε1/ε2_at_633_nm": 0.18, "colour_CIELAB": {"L*": 77, "a*": 2, "b*": 0, "C*": 2}, "sunlight_absorbed_by_an_opaque_piece_percent": 40, "daylight_through_a_10_nm_film_percent": 27, "width_of_hyperbolic_range_eV": 0.0, "absorption_of_a_small_sphere_in_water_um2_per_um3": {"400 to 700 nm": 16, "700 to 1350 nm": 5.6}, "mean_interband_ε2_from_800_to_2500_nm": 32}, "structure": {"cell": {"a": 2.944, "b": 3.955, "c": 4.052}, "sites": [["Fe", "1a", 0, 0, 0], ["Fe", "1f", 0.5, 0.5, 0], ["Co", "1d", 0.5, 0, 0.5], ["Al", "1g", 0, 0.5, 0.5]], "relaxed_in": "r²SCAN", "starting_structure": "a calculated one from the Alexandria database"}, "ground_state": {"method": "r²SCAN", "program": "dft", "energy_above_hull_meV_per_atom": 80, "magnetic_order": "ferromagnetic"}, "notes_on_the_results": {"notes": ["The free electrons' plasma energy is 5.34 eV (5.3 along a, 5.5 along b and 5.2 along c). The mean ε₁ first rises through zero at 2.24 eV, but with an ε₂ of 16 that is too damped to count as a plasmon. The lowest zero that is sharp, or has little loss, is the plasmon at 17.30 eV.", "Up to 8 eV, the mean ε₂ of the transitions between bands has local peaks of 47 at 0.6 eV and 6.9 at 6.6 eV. It is already over 1 at 0.3 eV, the lowest energy that is looked at, so no onset is given. A clear window, in which it stays under 1 just above the plasmon, is looked for only where the plasmon lies under 5 eV.", "At 633 nm, depending on the polarisation, it reflects 56% along a, 54% along b and 55% along c, a contrast of 2 points.", "The absorption of a small sphere of it in water has no strong, clear peak between 0.5 and 5 eV, but rises to 72 μm² per μm³ by 5 eV. The sphere's plasmon needs ε₁ near −3.5 and a small ε₂.", "From 5.33 eV to 6.02 eV, ε₁ is negative for one polarisation and positive for another, and that is the widest of several such stretches. But to count as hyperbolic it has to be larger in size than ε₂ in both, and no such range is 0.05 eV wide. Within that stretch it comes nearest at 5.47 eV, where ε is 0.58 + 5.1i along a, −0.67 + 5.7i along b and 0.07 + 6.3i along c.", "The remaining notes are on the crystal's structure and ground state.", "Another structure of this formula, one from OQMD in space group F-43m, lies 11 meV per atom below the crystal."]}, "run_times": {"this_property": ["r²SCAN single point with independent-particle optics (4 atoms, 4,224 k-points, 2,112-point k-mesh for the optics, 63 bands, k·p interpolation between the k-points, spin-polarised): 50 s on 16 vCPUs (AMD EPYC)."]}}